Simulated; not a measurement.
{"subject": "a clean grain boundary", "material": "MgO (rock salt)", "boundary": "Σ25 (430)[001] symmetric tilt boundary", "method": "Plane-wave PAW DFT in our DFT code, at 0 K, without vibrations or spin–orbit coupling. The cell is a periodic bicrystal of 140 atoms, with two equivalent boundaries about 15 Å apart. r²SCAN relaxed its atoms (to 0.01 eV/Å, from a shaken start in place of the program's test for saddles) and its third vector, with the other two held at r²SCAN's bulk lattice. The boundary's energy is the bicrystal's excess over the perfect crystal, on the same k-points in the plane. The work of separation is the energy to part one boundary into two faces in the same repeat, so it has no plastic work and no larger reconstruction. The faces are as the cut leaves them, and may keep part of the boundary. r²SCAN relaxed the faces on a coarser mesh, and their energy is on the bicrystal's. The values in HSE06 and PBEsol are single points on r²SCAN's structures, scaled evenly to each method's own bulk volume. The bicrystal's mesh has 9 k-points (7 in HSE06), a Gaussian smearing of 0.01 eV is extrapolated to none, and the smooth cutoff's middle is 540 eV in r²SCAN, 510 eV in HSE06 and 510 eV in PBEsol. The search for lower electronic states was on for these energies.", "search": "Potentials only proposed the structures. 2,276 trials, many with annealing, varied the grains' slide and the boundary's number of atoms, in one coincidence cell alone, at the crystal's own composition. Most ran on the learned potential NEP89, and the learned potential PET-MAD ranked the best. The first two searches, which were independent, ended on the same energy. r²SCAN relaxed 4 candidates, and this is the lowest that ended soundly, or the simplest within 0.003 J/m² plus 0.7% of it. The cut is the weakest that the potential found among 113 flat and wavy ones.", "lab_check": "Too few measurements could be compared to pass or fail our energies of oxides' boundaries. The mean error of r²SCAN was 0.83 J/m² for 2 loosely measured polycrystals, MgO and Al₂O₃ (45% of their size). Two or three ordered boundaries stood for each.", "our_tests": "These are of samples from all our crystals. Of 62 boundaries searched again, about three times as long and from other seeds, 4 fell by 3 to 5% in energy and no other by over 1%. In 30, grains 1.7 times as thick changed the energy by 1.3% on average (at most 6.5%), and the excess volume by 0.03 Å (10% of its mean). Relaxing 13 again, with no symmetry and the program's own tolerances and test for saddles, left 12 within 0.5%, while one grain of the other transformed. On six, VASP's r²SCAN was within 3% of our DFT code's in the work of separation, and in the energy within 4%, or 0.003 J/m² for a twin of 0.02.", "doubts": ["Its work of separation is an upper bound, as a larger repeat or a further search may find a weaker cut.", "Some of these results are doubtful; see the notes after them."], "geometry": {"relation": "The upper grain is the lower one turned by 180° about the boundary's normal.", "disorientation_deg": 16.3, "lower_grain's_directions": {"x": "[001]", "y": "[3-40]"}, "r²SCAN_lattice_constants_A": [4.204, 4.204, 4.204], "in_series": ["symmetric tilt about [001], at 73.7° (the tilt angle, which is 0° on (100))"]}, "boundary_energy_J_m2": {"r²SCAN": 1.55, "HSE06": 1.515, "PBEsol": 1.456}, "work_of_separation_J_m2": {"r²SCAN": 1.72, "HSE06": 1.47, "PBEsol": 1.6}, "agreement": "The methods agree on the sign of the boundary's energy, and span 6% of r²SCAN's value. The methods agree on the sign of the work of separation, and span 15% of r²SCAN's value.", "r²SCAN_plain_faces": {"about": "r²SCAN relaxed the perfect crystal's slab, 14 Å thick or more and in its smallest repeat, at the flat cut on this plane that the potential found weakest. Where the grains' planes differ, it's the mean of their two slabs. Those faces may be polar, and then lie far above the reconstructed ones that a real crystal would have. The work to those faces is the work of that cleaving less the boundary's energy.", "work_of_cleaving_the_perfect_crystal_J_m2": 4.4, "work_of_separation_to_those_faces_J_m2": 2.85}, "r²SCAN_form": {"about": "A bond joins unlike atoms within 2.63 Å, so any between like atoms go uncounted. An atom is disturbed if its nearest shells, of twelve or more atoms, lie, as a root mean square, over a tenth of the shortest bond from their places in either grain. A hole's radius is the distance from its middle to the nearest nucleus. Counts are for one boundary.", "excess_volume_A3_per_A2": 0.32, "repeat_in_coincidence_cells": 1, "repeat's_area_A2": 44.2, "the_boundary's_plane_is": "no mirror or glide plane", "disturbed_atoms_per_nm2": 65.6, "net_bonds_missing_per_nm2": 9.1, "bonds_cut_in_separation_per_nm2": 27.2, "shortest_distances_A": {"bicrystal": {"Mg–Mg": 2.69, "Mg–O": 1.93, "O–O": 2.71}, "bulk": {"Mg–Mg": 2.97, "Mg–O": 2.1, "O–O": 2.97}}, "roomiest_hole's_radius_A": {"bicrystal": 2.04, "bulk": 1.82}}, "r²SCAN_sites": {"about": "The 12 most disturbed of the boundary's unlike sites, and then the bulk's.", "columns": ["element", "height_over_the_boundary_A", "in_each_repeat", "bonds", "shortest_bond_A", "mean_bond_A", "voronoi_volume_A3", "bader_charge_e"], "rows": [["O", 0.07, 1, 5, 1.93, 2.01, 9.5, -1.72], ["Mg", 0.07, 1, 5, 1.95, 2.02, 9.7, 1.72], ["Mg", 0.12, 1, 5, 1.93, 2.07, 10.8, 1.74], ["O", 0.13, 1, 5, 1.95, 2.07, 10.9, -1.74], ["Mg", -2.69, 1, 5, 1.97, 2.03, 10.1, 1.73], ["O", -2.66, 1, 5, 1.95, 2.03, 10.0, -1.72], ["Mg", 2.85, 1, 5, 1.97, 2.03, 10.1, 1.73], ["O", 2.82, 1, 5, 1.96, 2.03, 10.1, -1.72], ["Mg", -1.54, 1, 6, 2.1, 2.17, 10.3, 1.75], ["O", -1.54, 1, 6, 2.1, 2.17, 10.4, -1.75], ["O", -1.38, 1, 6, 1.98, 2.05, 8.7, -1.74], ["Mg", -1.37, 1, 6, 1.97, 2.05, 8.6, 1.74], ["Mg", "bulk", null, 6, 2.1, 2.1, 9.3, 1.74], ["O", "bulk", null, 6, 2.1, 2.1, 9.3, -1.74]]}, "band_edges_eV": {"about": "The bicrystal's levels are of its sampled k-points alone, which can miss their extremes by tenths of an eV, and a level within about 0.05 eV of an edge can't be told from it. The grains' edges are the perfect crystal's, aligned by the potentials at the atoms in their middles, and where the grains differ, the edge nearer to midgap is taken, and their offset alone narrows the cell's gap. A level beyond its edge, or a gap wider than the crystal's, comes from that sampling or the thin grains, and means only that no level was found in the gap there.", "r²SCAN": {"gap": 4.39, "the_perfect_crystal's_gap": 5.69, "highest_filled_level_over_the_valence_edge": 0.72, "lowest_empty_level_over_the_conduction_edge": -0.55, "upper_grain's_edges_over_the_lower's": 0.04}, "HSE06": {"gap": 5.31, "the_perfect_crystal's_gap": 6.55, "highest_filled_level_over_the_valence_edge": 0.65, "lowest_empty_level_over_the_conduction_edge": -0.54, "upper_grain's_edges_over_the_lower's": 0.04}, "PBEsol": {"gap": 3.46, "the_perfect_crystal's_gap": 4.62, "highest_filled_level_over_the_valence_edge": 0.67, "lowest_empty_level_over_the_conduction_edge": -0.45, "upper_grain's_edges_over_the_lower's": 0.03}}, "r²SCAN_other_forms": [{"repeat_in_coincidence_cells": 1, "boundary_energy_J_m2": 1.557, "excess_volume_A3_per_A2": 0.33}], "r²SCAN_structure": {"about": "The relaxed bicrystal, in Cartesian Å. One boundary lies at z = 15.03, and the other at about 4.", "cell": [[4.204, 0.0, 0.0], [2.102, 10.509, 0.0], [0.0, 4.149, 30.061]], "atoms": ["Mg 1.05 3.96 0.69", "O 3.15 3.94 0.69", "O 3.15 1.04 1.17", "Mg 1.05 1.04 1.17", "Mg 3.15 8.62 1.34", "O 5.25 8.61 1.34", "Mg 3.15 5.73 1.53", "O 5.25 5.71 1.56", "O 1.05 2.63 2.62", "Mg 3.15 2.62 2.63", "O 3.15 10.17 2.78", "Mg 5.25 10.17 2.78", "O 3.15 7.24 2.86", "Mg 5.25 7.22 2.86", "O 3.15 3.95 4.25", "Mg 1.05 3.96 4.25", "O 3.15 1.14 4.30", "Mg 1.05 1.14 4.30", "Mg 3.15 5.90 4.30", "O 5.25 5.89 4.30", "Mg 3.15 8.75 4.31", "O 5.25 8.75 4.31", "Mg 5.25 7.24 5.74", "O 3.15 7.26 5.75", "Mg 5.25 10.17 5.83", "O 3.15 10.17 5.84", "Mg 3.15 2.64 5.91", "O 1.05 2.64 5.92", "O 1.05 5.75 7.03", "Mg 3.15 5.77 7.06", "O 5.25 8.62 7.30", "Mg 3.15 8.62 7.30", "O 3.15 1.03 7.41", "Mg 1.05 1.03 7.41", "O 3.15 3.93 7.79", "Mg 1.05 3.96 7.80", "Mg 5.25 6.97 8.64", "O 3.15 6.99 8.66", "Mg 5.25 9.88 8.90", "O 3.15 9.88 8.90", "Mg 3.15 2.29 9.07", "O 1.05 2.29 9.08", "O 1.05 5.25 9.70", "Mg 3.15 5.25 9.70", "O 5.25 8.22 10.33", "Mg 3.15 8.22 10.33", "O 5.25 11.14 10.50", "Mg 3.15 11.14 10.51", "O 3.15 3.52 10.75", "Mg 1.05 3.54 10.76", "Mg 1.05 6.55 11.60", "O 3.15 6.58 11.61", "O 3.15 9.48 11.99", "Mg 5.25 9.48 11.99", "Mg 3.15 1.89 12.10", "O 1.05 1.89 12.11", "Mg 3.15 4.74 12.34", "O 1.05 4.76 12.37", "O 5.25 7.87 13.49", "Mg 3.15 7.87 13.49", "O 5.25 10.85 13.57", "Mg 3.15 10.85 13.57", "O 3.15 3.25 13.65", "Mg 1.05 3.27 13.66", "O 3.15 12.27 15.10", "Mg 5.25 12.26 15.10", "O 1.05 4.62 15.10", "Mg 3.15 4.61 15.10", "Mg 5.25 9.37 15.11", "O 3.15 9.36 15.11", "Mg 1.05 6.55 15.15", "O 3.15 6.56 15.16", "Mg 1.05 3.29 16.55", "O 3.15 3.27 16.55", "Mg 3.15 10.85 16.63", "O 5.25 10.84 16.63", "Mg 3.15 7.89 16.77", "O 5.25 7.88 16.78", "O 1.05 4.80 17.85", "Mg 3.15 4.78 17.88", "O 3.15 12.40 18.06", "Mg 5.25 12.40 18.07", "O 3.15 9.47 18.24", "Mg 5.25 9.47 18.24", "O 3.15 6.57 18.71", "Mg 1.05 6.55 18.71", "Mg 1.05 3.55 19.41", "O 3.15 3.54 19.42", "Mg 3.15 11.11 19.65", "O 5.25 11.10 19.65", "O 5.25 8.19 19.97", "Mg 3.15 8.19 19.97", "O 1.05 5.25 20.61", "Mg 3.15 5.25 20.62", "O 3.15 12.78 21.00", "Mg 5.25 12.78 21.00", "O 3.15 9.84 21.30", "Mg 5.25 9.84 21.30", "O 3.15 6.93 21.76", "Mg 1.05 6.93 21.76", "Mg 1.05 3.98 22.27", "O 3.15 3.97 22.27", "Mg 3.15 11.52 22.62", "O 5.25 11.52 22.62", "O 5.25 8.59 23.00", "Mg 3.15 8.59 23.00", "Mg 3.15 5.66 23.51", "O 1.05 5.66 23.51", "O 3.15 13.22 23.91", "Mg 5.25 13.22 23.91", "O 3.15 10.26 24.27", "Mg 5.25 10.26 24.28", "O 3.15 7.33 24.73", "Mg 1.05 7.33 24.73", "Mg 1.05 4.40 25.19", "O 3.15 4.40 25.19", "Mg 3.15 11.95 25.55", "O 5.25 11.95 25.55", "O 5.25 9.00 25.96", "Mg 3.15 9.00 25.96", "Mg 3.15 6.07 26.46", "O 1.05 6.07 26.47", "O 3.15 13.65 26.85", "Mg 5.25 13.65 26.85", "O 3.15 10.68 27.19", "Mg 5.25 10.68 27.20", "Mg 1.05 7.73 27.71", "O 3.15 7.73 27.71", "O 3.15 4.82 28.17", "Mg 1.05 4.82 28.17", "Mg 3.15 12.39 28.46", "O 5.25 12.39 28.47", "Mg 3.15 9.41 28.85", "O 5.25 9.41 28.86", "O 1.05 6.47 29.49", "Mg 3.15 6.47 29.49", "O 3.15 14.06 29.82", "Mg 5.25 14.06 29.82", "O 3.15 11.12 30.04", "Mg 5.25 11.10 30.06"]}, "notes_on_the_results": {"doubts": ["With all its atoms free, the cleaved cell's thin grains or its second boundary changed, and r²SCAN's work of separation was 0.45 J/m². So the half of it around that boundary was held, which can leave the work a few per cent high.", "On the final mesh the cleaved cell has a force of 0.4 eV/Å left, counting its held atoms.", "The grains are distorted even in their middles (an atom's neighbours lie up to 0.22 Å from their places), so the two boundaries interact. ", "Its other forms may differ from it only in their grains' thickness."]}, "run_times": ["search for the boundary's low forms, on the learned potential NEP89 (in LAMMPS) and the learned potential PET-MAD, 2 runs: 695 to 1,383 s each on 16 vCPUs (Intel Xeon).", "r²SCAN relaxation of the bulk, in our DFT code (2 atoms): 5 s on 16 vCPUs (AMD EPYC).", "r²SCAN relaxation of one form of the boundary, with single points of it and of the perfect crystal, in our DFT code, 4 runs (140 to 142 atoms): 66 to 217 s each on 16 vCPUs (AMD EPYC, Intel Xeon).", "r²SCAN single points of the bicrystal and the perfect crystal, in our DFT code (140 atoms): 166 s on 16 vCPUs (Intel Xeon).", "search for the weakest cut, on the learned potential PET-MAD, 2 runs (140 atoms): 78 to 148 s each on 16 vCPUs (AMD EPYC, Intel Xeon).", "r²SCAN relaxation and single point of the cleaved cell, in our DFT code, 2 runs (140 atoms): 172 to 411 s each on 16 vCPUs (AMD EPYC).", "HSE06 relaxation of the bulk, in our DFT code (2 atoms): 25 s on 16 vCPUs (AMD EPYC).", "HSE06 single points of the bicrystal and the perfect crystal, in our DFT code (140 atoms): 68 s on one H100.", "HSE06 single point of the cleaved cell, in our DFT code (140 atoms): 61 s on one H100.", "PBEsol relaxation of the bulk, in our DFT code (2 atoms): 5 s on 16 vCPUs (AMD EPYC).", "PBEsol single points of the bicrystal and the perfect crystal, in our DFT code (140 atoms): 14 s on one H100.", "PBEsol single point of the cleaved cell, in our DFT code (140 atoms): 12 s on one H100.", "r²SCAN single points of the bicrystal and the perfect crystal, in our DFT code (140 atoms): 16 s on one H100.", "search for the perfect crystal's weakest flat cut, on the learned potential PET-MAD (68 atoms): 31 s on 8 vCPUs (AMD EPYC).", "r²SCAN relaxation and single point of the cleaved cell, in our DFT code (68 atoms): 12 s on one H100."]}